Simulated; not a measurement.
{"formula": "Ba2Sn", "space_group": "Pnma", "property": "point defect", "of": {"defect": "Cr on Ba's site", "site": ["Ba", "4c", 0.1533, 0.25, 0.5795]}, "method": {"name": "r²SCAN supercell at one k-point, searched from several starting structures in PBEsol, corrected for its size, and set against HSE06's band edges", "program": "VASP 6.6.1, with our DFT code for the band edges and the permittivity, and pydefect 0.10.1 for the correction", "known_error": "Twenty-nine levels of Ti to Cu, nearly all in tetrahedral semiconductors, were 0.2 eV from measured ones on average, but both in gaps of over 3.5 eV were 0.8 too high; formation energies were 0.5 eV off for Schottky and Frenkel pairs, nearly all in halides, and a like calculation of neutral oxygen vacancies was 0.8 eV off."}, "notes": ["Where Cr has a partly filled d or f shell, its levels are less sure, since r²SCAN misplaces such a shell."], "caution": "Some of these results are doubtful; see the notes after them.", "values": {"host_band_gap_eV": 0.36, "stable_charges": [0, -1], "further_charges_may_be_stable": true, "transition_levels": [{"charges": "0/-1", "above_valence_band_eV": null, "below_conduction_band_eV": null}], "formation_energy_with_fermi_level_at_valence_band_top_eV": {"+2": 2.15, "0": 1.84, "-1": 1.93, "-2": 2.77}, "formation_energy_with_fermi_level_in_mid_gap_eV": 1.75, "growth_for_these_energies": {"favours_the_defect": "most", "chemical_potentials_from_elements_at_0_K_eV": {"Cr": 0.0, "Ba": -0.6}, "in_equilibrium_with": ["elemental Cr", "solid Ba₃Sn₂ from the Materials Project"]}, "unpaired_electrons": {"0": 4, "-1": 5}}, "structure": {"cell": {"a": 8.816, "b": 5.672, "c": 10.656}, "sites": [["Ba", "4c", 0.0202, 0.25, 0.178], ["Ba", "4c", 0.1533, 0.25, 0.5795], ["Sn", "4c", 0.2491, 0.25, 0.8975]], "relaxed_in": "r²SCAN", "starting_structure": "a calculated one from the Materials Project"}, "ground_state": {"method": "r²SCAN", "program": "our DFT code", "energy_above_hull_meV_per_atom": 0, "magnetic_order": "none"}, "notes_on_the_results": {"notes": ["Charges from +4 to −2 were calculated, in a supercell of 48 atoms whose images lie 13.8 Å apart. There, at one mean-value k-point, away from Γ, VASP relaxed 43 defect structures with PBEsol, and then, with r²SCAN, the best at each charge that the defect held. A relaxation stops, often at its first step in the second functional, once it is predicted to gain under 4 meV more in the first or 8 meV in the second, and that gain is counted. One that runs out of steps may have up to 50 meV left. The size correction (after Kumagai and Oba) uses a static permittivity of 23 to 30 by axis, from our DFT code's perturbation theory with r²SCAN. That functional gives this crystal a direct gap of only 0.25 eV, so the permittivity is a rough one, from a coarse k-mesh that avoids the points of high symmetry. Of two sites it is on the one that is lowest at a charge of +4, by 1.37 eV in PBEsol. Its other charges were started only there, and on another site its levels may differ.", "Aligned by the mean electrostatic potential, HSE06's valence-band top lies 0.15 eV below r²SCAN's, and its conduction-band bottom 0.01 eV below r²SCAN's, whose gap is 0.22 eV with the supercell's settings. These values leave out spin–orbit coupling, which hardly changes the ground state's gap. Unless it is said below, a deep level stays put while those edges move, so its depth changes by that edge's shift.", "It isn't clear whether one of its orbitals shifts with a band edge from r²SCAN to HSE06, which leaves its donor level and its acceptor level unsettled.", "At a charge of 0, with four unpaired electrons and 89% of the atoms' spin on one Cr, it has 4 Sn at 3.14 to 3.37 Å and 5 Ba at 3.88 to 4.11 Å, where Ba had 4 Sn at 3.49 to 3.57 Å and 5 Ba at 4.13 to 4.24 Å. At a charge of −1, with five unpaired electrons and 94% of the atoms' spin on one Cr, it has 4 Sn at 3.23 to 3.51 Å and 5 Ba at 3.85 to 4.08 Å, where Ba had 4 Sn at 3.49 to 3.57 Å and 5 Ba at 4.13 to 4.24 Å, and lies 0.3 Å off the site.", "These numbers aren't settled, and are only for information. With the Fermi level at the valence-band top, the formation energy came out at 1.99 eV at a charge of +1. Counted from the valence-band top, the runs put the level (0/−1) at 0.09 eV.", "With the Fermi level at the valence-band top, the formation energy is 4.31 eV at a charge of +4 and 3.98 eV at +3. By these runs those charges are never stable, and in a larger cell the defect may not keep them.", "At a charge of +2 and −2, where it isn't stable, the last carriers may be the band's own, which only so small a cell holds near the defect. Only the nearest neighbours are listed, so longer bonds may be left out.", "The remaining notes are on the crystal's structure and ground state.", "In r²SCAN, a gap as narrow as this crystal's is often half the real one, or less."]}, "run_times": {"this_property": ["Our DFT code, r²SCAN single point, 2 runs (12 atoms): 11 s (24 k-points) and 22 s (90 k-points) on 4 vCPUs (AMD EPYC).", "Our DFT code, HSE06 single point with band energies, 2 runs (12 atoms, 45 k-points): 2.4 min (bands at 3 k-points) and 3.1 min (bands at 7 k-points) on 32 vCPUs (AMD EPYC).", "Our DFT code, r²SCAN single point with band energies (12 atoms, 54 k-points, bands at 4 k-points): 16 s on 4 vCPUs (AMD EPYC).", "Our DFT code, r²SCAN DFPT permittivity and Born charges with their ground state (12 atoms, 16 k-points): 3.3 min on 16 vCPUs (AMD EPYC).", "Our DFT code, r²SCAN DFPT Γ-point phonons with their ground state (12 atoms, 16 k-points): 5.2 min on 16 vCPUs (AMD EPYC).", "pydefect, finite-size charge corrections, 43 runs: 1 to 3 s each on 4 vCPUs, summing to 88 s.", "Its runs, timed or not, include those on the perfect crystal, and any on an element, but not those behind its hull of competing phases."]}}